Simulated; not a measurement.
{"formula": "LuZrSb", "space_group": "I4/mmm", "property": "surface energy and work function", "of": {"face": "(1 0 1)", "terminations": ["Sb, with Zr at 0.56 Å beneath it as cut", "Lu, with Zr at 0.72 Å beneath it as cut"]}, "method": {"name": "r²SCAN on a slab", "program": "dft", "known_error": "In our r²SCAN tests on four faces of Fe and Ni, work functions were 0.25 to 1.0 eV too low, and Fe's mean surface energy matched measurement; other magnets' are untested."}, "notes": ["The slab was started in the crystal's magnetic order, and no other was tried at the face.", "The surface stress is rough: in our test on one face of a metal, it went from 0.8 to 1.9 N/m with the mesh and the thickness.", "The cut breaks 14.0 Lu–Sb (3.06 to 3.07 Å), 5.6 Lu–Zr (3.55 Å), 5.6 Zr–Sb (3.07 Å) and 5.6 Zr–Zr (3.00 Å) bonds per nm², for the two new faces together.", "The slab's two sides differ, so its energy and stress are their means, and any pair of numbers is in the order of the terminations.", "The slab is bare and stoichiometric. A learned potential (PET-OMat) chose its cut and starting positions, from which r²SCAN relaxed it, with its middle held. A reconstruction may have been missed, and no other thickness was tried.", "The values leave out spin–orbit coupling.", "The remaining notes are on the crystal's structure and ground state.", "A real form can lie above another if it is made at high pressure or temperature. DFT can also misrank two forms, as r²SCAN puts rutile above anatase, and hcp Co above bcc."], "caution": "Some of these results are doubtful; see the notes after them.", "values": {"mean_surface_energy_J_per_m2": 1.42, "work_function_eV": [4.25, 3.5], "mean_tensile_surface_stress_averaged_over_directions_N_per_m": 1.6, "outer_atoms_move_out_from_slab_middle_A": [{"Sb": 0.0}, {"Lu": -0.1}]}, "structure": {"cell": {"a": 4.239, "c": 16.272}, "sites": [["Lu", "4e", 0, 0, 0.1751], ["Zr", "4c", 0, 0.5, 0], ["Sb", "4e", 0, 0, 0.3636]], "relaxed_in": "r²SCAN", "starting_structure": "a calculated one from the Materials Project", "slab": {"atoms": 18, "thickness_A": 12.3, "surface_cell": {"a": 4.24, "b": 8.67, "gamma": 104.1}}}, "ground_state": {"method": "r²SCAN", "program": "dft", "energy_above_hull_meV_per_atom": 12, "magnetic_order": "ferromagnetic", "kind_of_order_is_decided_in_this_method": false}, "notes_on_the_results": {"notes": ["Those differ slightly, which adds to the error of any difference between the runs, and can by itself fail a check.", "Another cut of this face gives 1.5 J/m².", "Another cut of this face, which the learned potential puts about as low or lower, wasn't calculated to the end or failed a check.", "The remaining notes are on the crystal's structure and ground state.", "The crystal lies 12 meV per atom above another structure of this formula, one from our own calculations in space group P4/nmm.", "DFT often gives a metal weak moments that the real one lacks, so this one's may not be real."]}, "run_times": {"this_property": ["The learned potential PET-OMat, first guess at the structure, which DFT may not use (6 atoms): 11 s on 4 vCPUs (Intel Xeon).", "The learned potential PET-OMat, screening and relaxations of candidate slabs, 3 runs (at most 96 atoms): from 31 s (1 face) to 2.0 min (12 faces) on 16 vCPUs (AMD EPYC), summing to 3.1 min.", "r²SCAN relaxation in a fixed cell, 5 runs (spin-polarised, cell with vacuum, 5 steps): from 32 s (12 atoms, 81 k-points) to 10 min (36 atoms, 25 k-points) on 16 vCPUs (AMD EPYC), summing to 22 min.", "r²SCAN single point, 2 runs: 33 s (12 atoms, 169 k-points, cell with vacuum) and 55 s (6 atoms, 1,352 k-points) on 4 vCPUs (AMD EPYC).", "r²SCAN single point, 11 runs (spin-polarised): from 48 s (6 atoms, 1,352 k-points) to 11 min (36 atoms, 52 k-points, cell with vacuum) on 16 vCPUs (AMD EPYC), summing to 54 min.", "r²SCAN relaxation in a fixed cell, 2 runs (spin-polarised, cell with vacuum): 14 min (18 atoms, 45 k-points, 4 steps) and 56 min (36 atoms, 27 k-points, 7 steps) on 16 vCPUs (AMD EPYC).", "Together these used 40 vCPU-hours.", "These runs were for 6 cuts of its faces together."]}}